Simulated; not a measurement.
{"formula": "Ca4AgGa3", "space_group": "Pmm2", "property": "optical response and colour of a metal", "method": {"name": "r²SCAN", "program": "dft", "known_error": "In our tests on 21 metals, its reflectance near 633 nm missed the measured one by 4 percentage points in the median, but by 19 to 28 in copper, TiN and AuAl₂, and in an earlier test by 38 in VN."}, "notes": ["The spectrum is that of independent particles, without local fields or spin–orbit coupling. The free electrons' damping isn't calculated, but taken as 0.1 eV. The transitions between bands are smeared by 0.1 eV, and their lifetimes, which would smooth peaks and dips, are left out.", "A reflectance is a flat surface's at normal incidence, and the colour is that of its mirror reflection in daylight. They and ε are means over polarisations. The film is free-standing and has that mean ε, and the sunlight is AM1.5G. The sphere is far smaller than the wavelength, and a value for a range is a mean over photon energy. The dip is the lowest clear local minimum from 390 to 750 nm, and its place is only rough.", "The lowest plasmon is taken as the first energy at which ε₁ rises through zero with an ε₂ under 2, or under 5 if that zero is sharp. The strongest peak of energy loss can lie far higher. Over 8 eV ε₁ often grazes zero, so the plasmon can be many eV wide, and another zero could have counted. Its energy hasn't been tested against measurement."], "structure": {"cell": {"a": 4.14, "b": 4.415, "c": 11.49}, "sites": [["Ca", "1a", 0, 0, 0], ["Ca", "1b", 0, 0.5, 0.2856], ["Ca", "1c", 0.5, 0, 0.4943], ["Ca", "1d", 0.5, 0.5, 0.7882], ["Ag", "1a", 0, 0, 0.7041], ["Ga", "1b", 0, 0.5, 0.5744], ["Ga", "1c", 0.5, 0, 0.2104], ["Ga", "1d", 0.5, 0.5, 0.0747]], "relaxed_in": "r²SCAN", "starting_structure": "a calculated one from the Alexandria database"}, "values": {"unscreened_plasma_energy_of_free_electrons_eV": 3.65, "least_unscreened_plasma_energy_over_polarisations_eV": 1.62, "polarisation_of_plasmon_and_onset": "along a", "lowest_plasmon_eV": 11.86, "interband_onset_eV": null, "reflectance_percent": {"450 nm": 55, "550 nm": 58, "633 nm": 64, "650 nm": 64}, "permittivity_at_633_nm": {"ε1": -8.2, "ε2": 14}, "dip_in_reflectance": {"wavelength_nm": 480, "reflectance_percent": 52}, "interband_ε2": {"0.5 eV": 49, "0.75 eV": 29, "1 eV": 29, "1.25 eV": 25, "1.5 eV": 17, "2 eV": 13, "3 eV": 5.6, "5 eV": 5.0}, "plasmonic_quality_−ε1/ε2_at_633_nm": 0.6, "colour_CIELAB": {"L*": 81, "a*": 3, "b*": 3, "C*": 4}, "sunlight_absorbed_by_an_opaque_piece_percent": 37, "daylight_through_a_10_nm_film_percent": 38, "width_of_hyperbolic_range_eV": 0.0, "absorption_of_a_small_sphere_in_water_um2_per_um3": {"400 to 700 nm": 32, "700 to 1350 nm": 5.8}, "mean_interband_ε2_from_800_to_2500_nm": 28}, "ground_state": {"method": "r²SCAN", "program": "dft", "energy_above_hull_meV_per_atom": 27, "magnetic_order": "none"}, "notes_on_the_results": {"notes": ["The free electrons' plasma energy is 3.65 eV (4.9 along a, 3.6 along b and 1.6 along c). The plasmon is given for light polarised along a, where the crystal conducts best. That polarisation's ε₁ first rises through zero at 4.03 eV, but with an ε₂ of 2.5 that is too damped to count as a plasmon. With such a loss a zero counts only if its width is under a fifth of its energy, and this one's width is 1.23 eV. The lowest zero that is sharp, or has little loss, is the plasmon at 11.86 eV. By axis, the lowest plasmons are: none under 8 eV (a zero at 4.03 eV is too damped) along a, none under 8 eV (a zero at 4.32 eV is too damped) along b and 3.77 eV (a zero at 0.13 eV is too damped) along c.", "Up to 8 eV, the mean ε₂ of the transitions between bands has a local peak of 5.2 at 5.3 eV. For light polarised along a, the ε₂ of the transitions between bands is already over 1 at 0.3 eV, the lowest energy that is looked at, so no onset is given. A clear window, in which it stays under 1 just above the plasmon, is looked for only where the plasmon lies under 5 eV.", "At 633 nm, depending on the polarisation, it reflects 62% along a, 65% along b and 64% along c, a contrast of 3 points.", "Between 0.5 and 5 eV, a small sphere of it in water absorbs with its most prominent peak at 3.56 eV, where its cross-section for each volume is 94 μm² per μm³ and ε is −3.0 + 3.9i for the polarisation that absorbs most. The sphere's plasmon needs ε₁ near −3.5 and a small ε₂.", "From 4.70 eV to 5.65 eV, ε₁ is negative for one polarisation and positive for another, and that is the widest of several such stretches. But to count as hyperbolic it has to be larger in size than ε₂ in both, and no such range is 0.05 eV wide. Within that stretch it comes nearest at 4.88 eV, where ε is 1.3 + 4.1i along a, −0.94 + 5.2i along b and 0.16 + 5.4i along c."]}, "run_times": {"this_property": ["r²SCAN single point with independent-particle optics (8 atoms, 288 k-points, 78 empty bands, k·p interpolation between the k-points): 71 min on 4 vCPUs (AMD EPYC)."]}}